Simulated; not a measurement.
{"formula": "InGa2Al2", "space_group": "C2/m", "property": "electric field gradients and quadrupole couplings", "method": {"name": "r²SCAN", "program": "dft", "known_error": "In our tests on 74 crystals, 83 quadrupole couplings of various elements lay typically 10% from the measured ones, and within 25% four times in five, though small ones can be far off."}, "notes": ["The gradients are for atoms at rest. Vzz is the tensor's principal value of largest size. A coupling is the size of eQVzz/h, for the isotope's tabulated quadrupole moment Q (Stone, IAEA, INDC(NDS)-0833, 2021).", "Spin–orbit coupling is left out, which can move the gradients at and beside In. In our tests it moved some heavy elements' by next to nothing, and Bi's in Bi₂Se₃ by over half."], "caution": "Some of these results are doubtful; see the notes after them.", "structure": {"cell": {"a": 5.783, "b": 6.331, "c": 6.145, "beta": 117.33}, "sites": [["In", "2a", 0, 0, 0], ["Ga", "4i", 0.4318, 0, 0.7773], ["Al", "4h", 0, 0.2204, 0.5]], "relaxed_in": "r²SCAN", "starting_structure": "a calculated one from the Alexandria database"}, "values": {"sites": {"In": {"Vzz_1e21_V_per_m2": -7.76, "asymmetry": 0.85, "isotope": "115In", "quadrupole_coupling_size_MHz": 145, "highest_NQR_line_MHz": 22.7}, "Ga": {"Vzz_1e21_V_per_m2": -4.22, "asymmetry": 0.59, "isotope": "69Ga", "quadrupole_coupling_size_MHz": 17.4, "highest_NQR_line_MHz": 9.21}, "Al": {"Vzz_1e21_V_per_m2": 0.56, "asymmetry": 0.41, "Vzz_axis": "at 83° to its shortest bond (to Ga)", "isotope": "27Al", "quadrupole_coupling_size_MHz": 2.0, "highest_NQR_line_MHz": 0.581}}}, "ground_state": {"method": "r²SCAN", "program": "dft", "energy_above_hull_meV_per_atom": 67, "magnetic_order": "none"}, "notes_on_the_results": {"notes": ["By Löwdin's projections, Al's p orbital along the axis of Vzz holds 0.62 electrons, and the two across it 0.65 each on average. These counts move charge from anions to cations, so they compare only between sites with like neighbours, and to about 0.03 electron. In our tests an imbalance of under 0.2 electron followed the gradient poorly.", "At In and Ga, a coarser mesh of k-points may change the gradient by up to a quarter, or by 0.04 × 10²¹ V/m² where it is small.", "Where the asymmetry is near 1, Vzz's sign and axis say little."]}, "run_times": {"this_property": ["r²SCAN single point with electric field gradients, 2 runs (5 atoms): 10 s (2,000 k-points) and 16 s (4,096 k-points) on 16 vCPUs (AMD EPYC).", "r²SCAN single point (5 atoms, 1,024 k-points): 24 s on 4 vCPUs (AMD EPYC).", "Together these used 8.5 vCPU-minutes."]}}